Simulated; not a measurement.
{"formula": "Fe4Ni15Sb", "space_group": "P4/mmm", "property": "relaxed structure and formation energy", "method": {"name": "r²SCAN", "program": "dft", "known_error": "On magnetic metals in our tests, it missed measured formation enthalpies by 0.08 eV per atom and volumes by 2% on average. Its competing phases and elements may have used any of our builds. Put on one zero, their energies agreed within 0.13 meV per atom in nine of ten, but about one magnetic run in fifty ended in another state."}, "notes": ["A learned potential took the relaxation's first steps, and DFT finished it. No distortion of lower symmetry was looked for, except any that an order of spins or orbitals brings, so the crystal may be unstable against one.", "The values with spin–orbit coupling rest on a further run, with no atom moved and the spins started along c. All the others leave it out.", "The hull is built from a list of measured and predicted phases of these elements, in the same method. Most of those were relaxed by a learned potential and then loosely by DFT, which in a few left the potential's cell as it was.", "In our tests the cohesive energies of 22 transition metals missed by 0.4 eV per atom on average, and a compound carries its elements' errors in proportion.", "The states at the Fermi level are averaged over about 0.1 eV.", "A label such as Fe1 counts that element's sites, in the structure's order.", "Our list of phases has no other structure of this formula, so none was compared.", "r²SCAN puts the magnetic metals Cr, Fe and Co too low in energy beside many of their compounds, so one that has been made can seem unstable, most of all where that element is among its competing phases. In our tests, the formation energies of CoSb, Co₂P, Zr₂Co, HfCo₂, FeGe, FeSi and Cr₃Si lay about 0.1 to 0.2 eV per atom above measured ones, but those of Pt's alloys with Cr or Fe (CrPt₃, FePt, FePt₃ and Fe₃Pt) lay about as far below.", "r²SCAN can give a metal moments that are too large, or that the real one lacks, and can choose the wrong order."], "caution": "Some of these results are doubtful; see the notes after them.", "structure": {"cell": {"a": 3.561, "c": 17.695}, "sites": [["Fe", "2g", 0, 0, 0.207], ["Fe", "2g", 0, 0, 0.4022], ["Ni", "1c", 0.5, 0.5, 0], ["Ni", "2e", 0, 0.5, 0.5], ["Ni", "2h", 0.5, 0.5, 0.2061], ["Ni", "2h", 0.5, 0.5, 0.4022], ["Ni", "4i", 0, 0.5, 0.1098], ["Ni", "4i", 0, 0.5, 0.3044], ["Sb", "1a", 0, 0, 0]], "relaxed_in": "r²SCAN", "before_relaxation": {"source": "a calculated one from the Alexandria database", "space_group": "P4/mmm", "cell": {"a": 3.593, "c": 17.831}, "sites": [["Fe", "2g", 0, 0, 0.2072], ["Fe", "2g", 0, 0, 0.4022], ["Ni", "1c", 0.5, 0.5, 0], ["Ni", "2e", 0, 0.5, 0.5], ["Ni", "2h", 0.5, 0.5, 0.2062], ["Ni", "2h", 0.5, 0.5, 0.402], ["Ni", "4i", 0, 0.5, 0.1096], ["Ni", "4i", 0, 0.5, 0.3045], ["Sb", "1a", 0, 0, 0]]}}, "values": {"formation_energy_eV_per_atom": -0.112, "energy_above_hull_meV_per_atom": 19, "cohesive_energy_eV_per_atom": 4.66, "band_gap_eV": 0.0, "states_at_fermi_level_per_eV_per_atom": 0.58, "unenhanced_sommerfeld_coefficient_mJ_per_K2_per_mol_of_atoms": 1.37, "density_g_per_cm3": 9.07, "volume_Å3_per_atom": 11.22, "magnetic_order": "antiferromagnetic", "kind_of_order_is_decided_in_this_method": false, "net_moment_μB_per_formula_unit": 0.0, "formation_energy_with_spin_orbit_eV_per_atom": -0.111, "band_gap_with_spin_orbit_eV": 0.0, "states_at_fermi_level_with_spin_orbit_per_eV_per_atom": 0.58, "dimensions_of_bonding": 3, "is_polar": false, "nearest_neighbours_Å": {"Ni–Ni": 2.46, "Fe–Ni": 2.48, "Ni–Sb": 2.52}, "neighbours": {"Fe1 and Fe2": "12 Ni at 2.48 to 2.52 Å [cuboctahedron]", "Ni1": "4 Sb at 2.52 Å and 8 Ni at 2.64 Å [cuboctahedron]", "Ni2 and Ni6": "4 Fe at 2.48 Å and 8 Ni at 2.48 to 2.52 Å [cuboctahedron]", "Ni3 and Ni4": "8 Ni at 2.46 to 2.49 Å and 4 Fe at 2.52 Å [cuboctahedron]", "Ni5": "8 Ni (2 at 2.46, 4 at 2.52 and 2 at 2.64 Å), 2 Fe at 2.48 Å and 2 Sb at 2.64 Å [cuboctahedron]", "Sb": "12 Ni (4 at 2.52 and 8 at 2.64 Å) [cuboctahedron]"}, "shortest_distances_of_other_pairs_Å": {"Fe–Fe": 3.45, "Sb–Sb": 3.56, "Fe–Sb": 3.66}, "lowest_mixture_of_other_formulas": [{"formula": "FeNi3", "space_group": "Pm-3m", "share_of_atoms": 0.72, "formation_energy_eV_per_atom": -0.13, "structure_is_from": "the Materials Project"}, {"formula": "FeNi8", "space_group": "I4/mmm", "share_of_atoms": 0.18, "formation_energy_eV_per_atom": -0.06, "structure_is_from": "Alexandria"}, {"formula": "NiSb", "space_group": "P6_3/mmc", "share_of_atoms": 0.1, "formation_energy_eV_per_atom": -0.255, "structure_is_from": "the Materials Project"}], "energy_above_that_mixture_meV_per_atom": 19}, "notes_on_the_results": {"notes": ["The formation energy is relative to ferromagnetic bcc Fe, ferromagnetic fcc Ni and rhombohedral Sb.", "The relaxed crystal is itself among the listed phases, one from Alexandria.", "The magnetic order is undecided, since the lowest states are too close to rank with confidence."]}, "run_times": {"relaxation_and_ground_state": ["The learned potential PET-OMat, first guess at the structure, which DFT may not use (20 atoms): 9 s on 4 vCPUs (Intel Xeon).", "r²SCAN single point, 3 runs (20 atoms, spin-polarised): from 28 s (50 k-points) to 2.2 min (1,014 k-points) on 4 vCPUs, summing to 3.6 min.", "r²SCAN single point (80 atoms, 64 k-points, spin-polarised, light settings): 4.8 min on 16 vCPUs (Intel Xeon).", "r²SCAN single point (20 atoms, 968 k-points, spin-polarised): 5 s on one H100 GPU.", "r²SCAN relaxation, 2 runs (20 atoms, spin-polarised): 29 s (256 k-points, 5 steps) and 2.2 min (968 k-points, 4 steps) on 16 vCPUs.", "r²SCAN relaxation, 2 runs (spin-polarised): 6 s (20 atoms, 1,014 k-points, 4 steps) and 11 s (40 atoms, 484 k-points, 5 steps) on one H100 GPU.", "r²SCAN single point (20 atoms, 256 k-points, light settings): 40 s on 4 vCPUs (Intel Xeon).", "r²SCAN single point, 28 runs (spin-polarised): from 12 s (20 atoms, 256 k-points, light settings) to 3.4 min (40 atoms, 128 k-points, light settings) on 16 vCPUs, summing to 46 min.", "r²SCAN relaxation (40 atoms, 128 k-points, spin-polarised, 5 steps): 1.9 min on 16 vCPUs (Intel Xeon).", "r²SCAN single point with band energies (40 atoms, 484 k-points, bands at 90 k-points, spin-polarised): 4.2 min on 16 vCPUs (AMD EPYC).", "r²SCAN single point with density of states (40 atoms, 64 k-points, 512-point k-mesh for the density of states, spin-polarised): 2.1 min on 16 vCPUs (Intel Xeon).", "r²SCAN+SOC single point with density of states (40 atoms, 64 k-points, 512-point k-mesh for the density of states): 1.9 h on 16 vCPUs (Intel Xeon).", "Together these used 47 vCPU-hours and 21 s of an H100."]}}